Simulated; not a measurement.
{"material": "amorphous Lu₀.₉Hf₀.₁O₀.₉₄N₀.₄ on 4H-SiC", "family": "amorphous insulators on GaN and silicon carbide", "design": {"channel": "4H-SiC", "host": "Lu", "guest": "Hf", "share": 0.1, "nitrogen": 0.3}, "what": "one periodic stack of amorphous Lu₀.₉Hf₀.₁O₀.₉₄N₀.₄ and 4H-SiC(0001), with two interfaces", "formula": "Hf4Lu38C120H24N20O47Si120", "method": "Quenched from the melt with the learned potential PET-MAD, and partly relaxed in r²SCAN with the channel's inner planes held. The barriers use this stack's line-up, HSE06 edges for the channel, and dielectric-dependent PBE0 edges for the vibrating glass. The channel is two mirrored halves, whose backs are capped with hydrogen and face each other across a gap.", "check_against_measurements": {"summary": "Barriers for holes were compared with 18 photoemission values from three groups, mostly of simple oxides on GaN. A change of insulator within one group's values was 0.63 eV off, against 1.03 eV for predicting no change, but among the metal oxides alone it was hardly better than predicting no change. Barriers for electrons failed the same check (1.6 eV off, no better than no change), and oxynitrides, the interface's own dipole and the other properties are unchecked.", "properties": {"barrier for holes": {"bar": "missed, with an error in a change of 0.63 eV, where 0.5 was allowed and predicting no change gives 1.03", "least_change_taken_as_resolved": "0.65 eV"}}, "failed": {"barrier for electrons": "an error in a change of 1.63 eV, against a bar of 0.50 and 1.60 for predicting no change"}}, "known_limit": "Against 12 measured cases on GaN and SiC, ten of this method's conduction edges were within about 0.8 eV, as often high as low. MgO's was about 3 eV too low, and that of an oxide of Al and Ti 1.5 eV too high. So a change in the barrier for electrons between insulators was no better than predicting none.", "caveats": ["By our own rule, a cell is partly crystallised if its cations' strongest Bragg peak is over half a perfect crystal's. Glassy ones have 0.15 to 0.4 of it, and some lie between.", "The hybrid's gaps of these glasses can miss those of real films by about 2 eV either way. Silica's is 9.9 eV against a measured 8.9 (Afanas'ev and Stesmans, 2000), and MgO's barriers on GaN are 2.3 eV for holes and 0.1 for electrons, against a measured 1.2 and 2.8 (Supardan and colleagues, 2019)."], "quench_ps": 13.8, "partly_crystallised": false, "strongest_bragg_peak_of_the_cations": 0.415, "barriers_ev": {"electrons": -0.009, "holes": 0.613}, "r2scan_gap_at_one_k_point_ev": 1.235, "largest_force_left_ev_angstrom": 0.28, "structure_from_learned_potential": {"lattice_angstrom": [[9.228, 5.328, 0.0], [-9.228, 5.328, 0.0], [0.0, 0.0, 47.05]], "sites_fractional": [["Si", 0.001, 0.5085, 0.5823], ["Si", 0.1642, 0.8326, 0.582], ["Si", 0.0074, 0.0088, 0.5846], ["Si", 0.1563, 0.3383, 0.5825], ["Si", 0.3389, 0.6755, 0.5852], ["Si", 0.3327, 0.1679, 0.5836], ["Si", 0.49, 0.49, 0.5847], ["Si", 0.6635, 0.8379, 0.5835], ["Si", 0.5011, 0.0116, 0.5806], ["Si", 0.6778, 0.3405, 0.5844], ["Si", 0.8296, 0.6768, 0.5835], ["Si", 0.8309, 0.17, 0.5806], ["C", 0.1701, 0.6698, 0.5693], ["C", 0.3293, 0.0009, 0.5685], ["C", 0.1681, 0.1752, 0.5695], ["C", 0.3296, 0.5034, 0.5702], ["C", 0.5012, 0.8411, 0.5694], ["C", 0.5038, 0.3324, 0.57], ["C", 0.6589, 0.6672, 0.5704], ["C", 0.8349, 0.0017, 0.5702], ["C", 0.6686, 0.1734, 0.5675], ["C", 0.8358, 0.5109, 0.5696], ["C", 0.9995, 0.8383, 0.5695], ["C", 0.9952, 0.3396, 0.5679], ["Si", 0.1676, 0.6669, 0.5293], ["Si", 0.3322, 0.0001, 0.5289], ["Si", 0.1672, 0.1683, 0.5295], ["Si", 0.3327, 0.5006, 0.5299], ["Si", 0.4999, 0.8339, 0.5293], ["Si", 0.5009, 0.3332, 0.5298], ["Si", 0.6648, 0.6663, 0.5298], ["Si", 0.8337, 0.0001, 0.5295], ["Si", 0.6672, 0.1682, 0.5283], ["Si", 0.8334, 0.502, 0.5294], ["Si", 0.9998, 0.8342, 0.5294], ["Si", 0.999, 0.3342, 0.5284], ["C", 0.1667, 0.5, 0.5157], ["C", 0.3333, 0.8333, 0.5157], ["C", 0.1667, 1.0, 0.5157], ["C", 0.3333, 0.3333, 0.5157], ["C", 0.5, 0.6667, 0.5157], ["C", 0.5, 0.1667, 0.5157], ["C", 0.6667, 0.5, 0.5157], ["C", 0.8333, 0.8333, 0.5157], ["C", 0.6667, 1.0, 0.5157], ["C", 0.8333, 0.3333, 0.5157], ["C", 0.0, 0.6667, 0.5157], ["C", 0.0, 0.1667, 0.5157], ["Si", 0.1667, 0.5, 0.4754], ["Si", 0.3333, 0.8333, 0.4754], ["Si", 0.1667, 1.0, 0.4754], ["Si", 0.3333, 0.3333, 0.4754], ["Si", 0.5, 0.6667, 0.4754], ["Si", 0.5, 0.1667, 0.4754], ["Si", 0.6667, 0.5, 0.4754], ["Si", 0.8333, 0.8333, 0.4754], ["Si", 0.6667, 1.0, 0.4754], ["Si", 0.8333, 0.3333, 0.4754], ["Si", 0.0, 0.6667, 0.4754], ["Si", 0.0, 0.1667, 0.4754], ["C", 0.1667, 0.6667, 0.462], ["C", 0.3333, 0.0, 0.462], ["C", 0.1667, 0.1667, 0.462], ["C", 0.3333, 0.5, 0.462], ["C", 0.5, 0.8333, 0.462], ["C", 0.5, 0.3333, 0.462], ["C", 0.6667, 0.6667, 0.462], ["C", 0.8333, 0.0, 0.462], ["C", 0.6667, 0.1667, 0.462], ["C", 0.8333, 0.5, 0.462], ["C", 0.0, 0.8333, 0.462], ["C", 0.0, 0.3333, 0.462], ["Si", 0.1667, 0.6667, 0.4219], ["Si", 0.3333, 0.0, 0.4219], ["Si", 0.1667, 0.1667, 0.4219], ["Si", 0.3333, 0.5, 0.4219], ["Si", 0.5, 0.8333, 0.4219], ["Si", 0.5, 0.3333, 0.4219], ["Si", 0.6667, 0.6667, 0.4219], ["Si", 0.8333, 0.0, 0.4219], ["Si", 0.6667, 0.1667, 0.4219], ["Si", 0.8333, 0.5, 0.4219], ["Si", 0.0, 0.8333, 0.4219], ["Si", 0.0, 0.3333, 0.4219], ["C", 1.0, 0.5, 0.4086], ["C", 0.1667, 0.8333, 0.4086], ["C", 0.0, 0.0, 0.4086], ["C", 0.1667, 0.3333, 0.4086], ["C", 0.3333, 0.6667, 0.4086], ["C", 0.3333, 0.1667, 0.4086], ["C", 0.5, 0.5, 0.4086], ["C", 0.6667, 0.8333, 0.4086], ["C", 0.5, 1.0, 0.4086], ["C", 0.6667, 0.3333, 0.4086], ["C", 0.8333, 0.6667, 0.4086], ["C", 0.8333, 0.1667, 0.4086], ["Si", 1.0, 0.5, 0.3684], ["Si", 0.1667, 0.8333, 0.3684], ["Si", 0.0, 0.0, 0.3684], ["Si", 0.1667, 0.3333, 0.3684], ["Si", 0.3333, 0.6667, 0.3684], ["Si", 0.3333, 0.1667, 0.3684], ["Si", 0.5, 0.5, 0.3684], ["Si", 0.6667, 0.8333, 0.3684], ["Si", 0.5, 1.0, 0.3684], ["Si", 0.6667, 0.3333, 0.3684], ["Si", 0.8333, 0.6667, 0.3684], ["Si", 0.8333, 0.1667, 0.3684], ["C", 0.1667, 0.6667, 0.355], ["C", 0.3333, 0.0, 0.355], ["C", 0.1667, 0.1667, 0.355], ["C", 0.3333, 0.5, 0.355], ["C", 0.5, 0.8333, 0.355], ["C", 0.5, 0.3333, 0.355], ["C", 0.6667, 0.6667, 0.355], ["C", 0.8333, 0.0, 0.355], ["C", 0.6667, 0.1667, 0.355], ["C", 0.8333, 0.5, 0.355], ["C", 0.0, 0.8333, 0.355], ["C", 0.0, 0.3333, 0.355], ["H", 0.1667, 0.6667, 0.3322], ["H", 0.3333, 0.0, 0.3322], ["H", 0.1667, 0.1667, 0.3322], ["H", 0.3333, 0.5, 0.3322], ["H", 0.5, 0.8333, 0.3322], ["H", 0.5, 0.3333, 0.3322], ["H", 0.6667, 0.6667, 0.3322], ["H", 0.8333, 0.0, 0.3322], ["H", 0.6667, 0.1667, 0.3322], ["H", 0.8333, 0.5, 0.3322], ["H", 0.0, 0.8333, 0.3322], ["H", 0.0, 0.3333, 0.3322], ["Si", 0.999, 0.4994, 0.0007], ["Si", 0.1683, 0.8308, 0.9994], ["Si", 0.006, 0.0, 0.9995], ["Si", 0.1674, 0.3292, 1.0], ["Si", 0.3311, 0.6621, 0.9995], ["Si", 0.3353, 0.1674, 0.999], ["Si", 0.4979, 0.4981, 0.0027], ["Si", 0.6652, 0.8325, 0.9999], ["Si", 0.503, 0.0026, 0.9976], ["Si", 0.6669, 0.3362, 0.9997], ["Si", 0.8305, 0.6654, 0.9985], ["Si", 0.8353, 0.1712, 0.9974], ["C", 0.1675, 0.6657, 0.0136], ["C", 0.3351, 0.9992, 0.0125], ["C", 0.1684, 0.1651, 0.0138], ["C", 0.3313, 0.4983, 0.0141], ["C", 0.4986, 0.8327, 0.0122], ["C", 0.4998, 0.3327, 0.014], ["C", 0.6659, 0.6678, 0.0138], ["C", 0.835, 0.0005, 0.0117], ["C", 0.6674, 0.1675, 0.0126], ["C", 0.8332, 0.501, 0.0136], ["C", 0.001, 0.8315, 0.0128], ["C", 0.0009, 0.3329, 0.0133], ["Si", 0.1669, 0.6667, 0.0535], ["Si", 0.3338, 0.9999, 0.0528], ["Si", 0.1669, 0.1661, 0.0534], ["Si", 0.3331, 0.4998, 0.0539], ["Si", 0.4997, 0.8336, 0.0529], ["Si", 0.4998, 0.3331, 0.0538], ["Si", 0.6665, 0.6668, 0.0537], ["Si", 0.8338, 0.0004, 0.0526], ["Si", 0.6668, 0.1667, 0.0527], ["Si", 0.8333, 0.5002, 0.0533], ["Si", 0.0003, 0.833, 0.053], ["Si", 0.9996, 0.3328, 0.0532], ["C", 0.1667, 0.5, 0.0668], ["C", 0.3333, 0.8333, 0.0668], ["C", 0.1667, 1.0, 0.0668], ["C", 0.3333, 0.3333, 0.0668], ["C", 0.5, 0.6667, 0.0668], ["C", 0.5, 0.1667, 0.0668], ["C", 0.6667, 0.5, 0.0668], ["C", 0.8333, 0.8333, 0.0668], ["C", 0.6667, 1.0, 0.0668], ["C", 0.8333, 0.3333, 0.0668], ["C", 0.0, 0.6667, 0.0668], ["C", 0.0, 0.1667, 0.0668], ["Si", 0.1667, 0.5, 0.107], ["Si", 0.3333, 0.8333, 0.107], ["Si", 0.1667, 1.0, 0.107], ["Si", 0.3333, 0.3333, 0.107], ["Si", 0.5, 0.6667, 0.107], ["Si", 0.5, 0.1667, 0.107], ["Si", 0.6667, 0.5, 0.107], ["Si", 0.8333, 0.8333, 0.107], ["Si", 0.6667, 1.0, 0.107], ["Si", 0.8333, 0.3333, 0.107], ["Si", 0.0, 0.6667, 0.107], ["Si", 0.0, 0.1667, 0.107], ["C", 0.1667, 0.6667, 0.1204], ["C", 0.3333, 0.0, 0.1204], ["C", 0.1667, 0.1667, 0.1204], ["C", 0.3333, 0.5, 0.1204], ["C", 0.5, 0.8333, 0.1204], ["C", 0.5, 0.3333, 0.1204], ["C", 0.6667, 0.6667, 0.1204], ["C", 0.8333, 0.0, 0.1204], ["C", 0.6667, 0.1667, 0.1204], ["C", 0.8333, 0.5, 0.1204], ["C", 0.0, 0.8333, 0.1204], ["C", 0.0, 0.3333, 0.1204], ["Si", 0.1667, 0.6667, 0.1606], ["Si", 0.3333, 0.0, 0.1606], ["Si", 0.1667, 0.1667, 0.1606], ["Si", 0.3333, 0.5, 0.1606], ["Si", 0.5, 0.8333, 0.1606], ["Si", 0.5, 0.3333, 0.1606], ["Si", 0.6667, 0.6667, 0.1606], ["Si", 0.8333, 0.0, 0.1606], ["Si", 0.6667, 0.1667, 0.1606], ["Si", 0.8333, 0.5, 0.1606], ["Si", 0.0, 0.8333, 0.1606], ["Si", 0.0, 0.3333, 0.1606], ["C", 1.0, 0.5, 0.1738], ["C", 0.1667, 0.8333, 0.1738], ["C", 0.0, 0.0, 0.1738], ["C", 0.1667, 0.3333, 0.1738], ["C", 0.3333, 0.6667, 0.1738], ["C", 0.3333, 0.1667, 0.1738], ["C", 0.5, 0.5, 0.1738], ["C", 0.6667, 0.8333, 0.1738], ["C", 0.5, 1.0, 0.1738], ["C", 0.6667, 0.3333, 0.1738], ["C", 0.8333, 0.6667, 0.1738], ["C", 0.8333, 0.1667, 0.1738], ["Si", 1.0, 0.5, 0.2141], ["Si", 0.1667, 0.8333, 0.2141], ["Si", 0.0, 0.0, 0.2141], ["Si", 0.1667, 0.3333, 0.2141], ["Si", 0.3333, 0.6667, 0.2141], ["Si", 0.3333, 0.1667, 0.2141], ["Si", 0.5, 0.5, 0.2141], ["Si", 0.6667, 0.8333, 0.2141], ["Si", 0.5, 1.0, 0.2141], ["Si", 0.6667, 0.3333, 0.2141], ["Si", 0.8333, 0.6667, 0.2141], ["Si", 0.8333, 0.1667, 0.2141], ["C", 0.1667, 0.6667, 0.2275], ["C", 0.3333, 0.0, 0.2275], ["C", 0.1667, 0.1667, 0.2275], ["C", 0.3333, 0.5, 0.2275], ["C", 0.5, 0.8333, 0.2275], ["C", 0.5, 0.3333, 0.2275], ["C", 0.6667, 0.6667, 0.2275], ["C", 0.8333, 0.0, 0.2275], ["C", 0.6667, 0.1667, 0.2275], ["C", 0.8333, 0.5, 0.2275], ["C", 0.0, 0.8333, 0.2275], ["C", 0.0, 0.3333, 0.2275], ["H", 0.1667, 0.6667, 0.2502], ["H", 0.3333, 0.0, 0.2502], ["H", 0.1667, 0.1667, 0.2502], ["H", 0.3333, 0.5, 0.2502], ["H", 0.5, 0.8333, 0.2502], ["H", 0.5, 0.3333, 0.2502], ["H", 0.6667, 0.6667, 0.2502], ["H", 0.8333, 0.0, 0.2502], ["H", 0.6667, 0.1667, 0.2502], ["H", 0.8333, 0.5, 0.2502], ["H", 0.0, 0.8333, 0.2502], ["H", 0.0, 0.3333, 0.2502], ["Lu", 0.7074, 0.344, 0.7076], ["Lu", 0.2684, 0.5559, 0.8744], ["O", 0.6365, 0.4459, 0.8473], ["O", 0.66, 0.3422, 0.9657], ["Lu", 0.1691, 0.8058, 0.8813], ["N", 0.9871, 0.8518, 0.6733], ["Lu", 0.6604, 0.287, 0.825], ["O", 0.8354, 0.557, 0.7343], ["O", 0.602, 0.8243, 0.677], ["N", 0.1172, 0.912, 0.7336], ["Hf", 0.3071, 0.4944, 0.7675], ["O", 0.016, 0.7136, 0.7861], ["N", 0.4593, 0.4543, 0.62], ["Lu", 0.5523, 0.5664, 0.8248], ["O", 0.7774, 0.737, 0.7866], ["Lu", 0.3772, 0.8187, 0.9332], ["N", 0.4868, 0.2334, 0.7303], ["O", 0.5145, 0.0489, 0.6143], ["O", 0.5841, 0.4486, 0.7888], ["Lu", 0.3752, 0.0272, 0.7036], ["Lu", 0.8907, 0.2919, 0.6406], ["O", 0.2589, 0.3069, 0.7859], ["Lu", 0.1479, 0.2843, 0.8285], ["Lu", 0.5618, 0.0501, 0.7629], ["Lu", 0.0676, 0.0547, 0.7051], ["N", 0.3086, 0.5019, 0.6754], ["O", 0.0199, 0.0049, 0.9646], ["Lu", 0.8436, 0.0017, 0.9428], ["O", 0.8202, 0.6943, 0.6182], ["O", 0.4981, 0.1492, 0.7962], ["O", 0.3495, 0.451, 0.8466], ["O", 0.0037, 0.5061, 0.9661], ["N", 0.715, 0.3475, 0.6204], ["Lu", 0.1978, 0.9995, 0.938], ["N", 0.1197, 0.4893, 0.7615], ["O", 0.9781, 0.6623, 0.8555], ["O", 0.896, 0.1093, 0.6693], ["O", 0.1712, 0.8245, 0.9642], ["Hf", 0.8, 0.568, 0.776], ["O", 0.065, 0.4176, 0.8429], ["O", 0.3367, 0.9685, 0.9088], ["N", 0.6092, 0.1332, 0.6762], ["O", 0.5092, 0.0031, 0.9627], ["Lu", 0.137, 0.4579, 0.9392], ["Lu", 0.6199, 0.6242, 0.9439], ["O", 0.122, 0.3708, 0.8989], ["Lu", 0.6901, 0.2204, 0.9365], ["O", 0.8381, 0.4369, 0.8017], ["Lu", 0.4224, 0.712, 0.7078], ["Lu", 0.9562, 0.9149, 0.768], ["Lu", 0.0046, 0.7138, 0.7049], ["O", 0.7611, 0.0267, 0.9032], ["O", 0.9733, 0.0996, 0.793], ["Lu", 0.4926, 0.6277, 0.6454], ["Lu", 0.8029, 0.0191, 0.8258], ["O", 0.1771, 0.3306, 0.966], ["Lu", 0.5136, 0.927, 0.6468], ["Hf", 0.6473, 0.816, 0.8863], ["N", 0.9434, 0.4661, 0.6753], ["Lu", 0.8069, 0.5385, 0.6475], ["N", 0.4537, 0.713, 0.9035], ["Lu", 0.8471, 0.9029, 0.6472], ["Lu", 0.2566, 0.2981, 0.6415], ["O", 0.3087, 0.8898, 0.6637], ["Lu", 0.9558, 0.6286, 0.9358], ["Lu", 0.7858, 0.5518, 0.8794], ["O", 0.1128, 0.3301, 0.6169], ["O", 0.2679, 0.7322, 0.845], ["Lu", 0.4148, 0.3722, 0.7025], ["N", 0.2762, 0.1547, 0.6779], ["O", 0.1549, 0.8146, 0.617], ["O", 0.6486, 0.9828, 0.794], ["O", 0.3383, 0.168, 0.9651], ["N", 0.3584, 0.6964, 0.6218], ["N", 0.8371, 0.1767, 0.9611], ["Lu", 0.9695, 0.2277, 0.7568], ["O", 0.4235, 0.6294, 0.7977], ["O", 0.6271, 0.8, 0.8426], ["Lu", 0.7265, 0.043, 0.7021], ["O", 0.9844, 0.1261, 0.8538], ["O", 0.3624, 0.8548, 0.7775], ["N", 0.6146, 0.4405, 0.6763], ["O", 0.1672, 0.6542, 0.9113], ["Lu", 0.1769, 0.6594, 0.6467], ["Lu", 0.1129, 0.4536, 0.7035], ["N", 0.3218, 0.1501, 0.6195], ["N", 0.2022, 0.6859, 0.7098], ["O", 0.5083, 0.9311, 0.7235], ["O", 0.0062, 0.5131, 0.6176], ["O", 0.4307, 0.5472, 0.7328], ["N", 0.825, 0.4047, 0.9065], ["O", 0.661, 0.8256, 0.9643], ["O", 0.1318, 0.2734, 0.7242], ["O", 0.8851, 0.0072, 0.7347], ["O", 0.3221, 0.6471, 0.9647], ["Hf", 0.1716, 0.9746, 0.6445], ["O", 0.6591, 0.8453, 0.6191], ["Lu", 0.0476, 0.5889, 0.8219], ["Lu", 0.1742, 0.7322, 0.7558], ["Lu", 0.4211, 0.256, 0.7721], ["N", 0.715, 0.6865, 0.9026], ["N", 0.026, 0.0133, 0.6206], ["O", 0.0353, 0.828, 0.9111], ["Lu", 0.4492, 0.82, 0.8145], ["Lu", 0.5219, 0.2375, 0.6454], ["Lu", 0.9131, 0.2601, 0.8777], ["N", 0.814, 0.6613, 0.9631], ["O", 0.7776, 0.2072, 0.7359], ["O", 0.7434, 0.1657, 0.8445]]}, "structure_after_r2scan": {"lattice_angstrom": [[9.228, 5.328, 0.0], [-9.228, 5.328, 0.0], [0.0, 0.0, 47.05]], "sites_fractional": [["Si", 0.0005, 0.5062, 0.5827], ["Si", 0.1662, 0.8284, 0.5817], ["Si", 0.0121, 0.0039, 0.5853], ["Si", 0.1574, 0.3322, 0.5829], ["Si", 0.3396, 0.6695, 0.5848], ["Si", 0.336, 0.1635, 0.5839], ["Si", 0.4898, 0.4847, 0.5842], ["Si", 0.664, 0.8338, 0.5835], ["Si", 0.5003, 0.0039, 0.5809], ["Si", 0.6784, 0.3376, 0.5845], ["Si", 0.8287, 0.6714, 0.5834], ["Si", 0.832, 0.1656, 0.5739], ["C", 0.1702, 0.6651, 0.5692], ["C", 0.3311, 0.9969, 0.5686], ["C", 0.1698, 0.1708, 0.5699], ["C", 0.329, 0.498, 0.5701], ["C", 0.5021, 0.8367, 0.5693], ["C", 0.5051, 0.3288, 0.5698], ["C", 0.6596, 0.6643, 0.5704], ["C", 0.8375, 0.9992, 0.5709], ["C", 0.6675, 0.1684, 0.5677], ["C", 0.8357, 0.5072, 0.5696], ["C", 0.0, 0.8337, 0.5698], ["C", 0.9961, 0.3365, 0.5683], ["Si", 0.1675, 0.6664, 0.5292], ["Si", 0.3324, 0.9992, 0.5289], ["Si", 0.1683, 0.1674, 0.5297], ["Si", 0.3327, 0.4995, 0.5298], ["Si", 0.4994, 0.8326, 0.5292], ["Si", 0.5012, 0.3327, 0.5298], ["Si", 0.6642, 0.6653, 0.5299], ["Si", 0.8342, 0.9989, 0.5287], ["Si", 0.6661, 0.1675, 0.5277], ["Si", 0.8334, 0.502, 0.5294], ["Si", 0.0003, 0.8335, 0.5295], ["Si", 1.0, 0.3349, 0.5279], ["C", 0.1667, 0.5, 0.5157], ["C", 0.3333, 0.8333, 0.5157], ["C", 0.1667, 1.0, 0.5157], ["C", 0.3333, 0.3333, 0.5157], ["C", 0.5, 0.6667, 0.5157], ["C", 0.5, 0.1667, 0.5157], ["C", 0.6667, 0.5, 0.5157], ["C", 0.8333, 0.8333, 0.5157], ["C", 0.6667, 1.0, 0.5157], ["C", 0.8333, 0.3333, 0.5157], ["C", 0.0, 0.6667, 0.5157], ["C", 0.0, 0.1667, 0.5157], ["Si", 0.1667, 0.5, 0.4754], ["Si", 0.3333, 0.8333, 0.4754], ["Si", 0.1667, 1.0, 0.4754], ["Si", 0.3333, 0.3333, 0.4754], ["Si", 0.5, 0.6667, 0.4754], ["Si", 0.5, 0.1667, 0.4754], ["Si", 0.6667, 0.5, 0.4754], ["Si", 0.8333, 0.8333, 0.4754], ["Si", 0.6667, 1.0, 0.4754], ["Si", 0.8333, 0.3333, 0.4754], ["Si", 0.0, 0.6667, 0.4754], ["Si", 0.0, 0.1667, 0.4754], ["C", 0.1667, 0.6667, 0.462], ["C", 0.3333, 0.0, 0.462], ["C", 0.1667, 0.1667, 0.462], ["C", 0.3333, 0.5, 0.462], ["C", 0.5, 0.8333, 0.462], ["C", 0.5, 0.3333, 0.462], ["C", 0.6667, 0.6667, 0.462], ["C", 0.8333, 0.0, 0.462], ["C", 0.6667, 0.1667, 0.462], ["C", 0.8333, 0.5, 0.462], ["C", 0.0, 0.8333, 0.462], ["C", 0.0, 0.3333, 0.462], ["Si", 0.1667, 0.6667, 0.4219], ["Si", 0.3333, 0.0, 0.4219], ["Si", 0.1667, 0.1667, 0.4219], ["Si", 0.3333, 0.5, 0.4219], ["Si", 0.5, 0.8333, 0.4219], ["Si", 0.5, 0.3333, 0.4219], ["Si", 0.6667, 0.6667, 0.4219], ["Si", 0.8333, 0.0, 0.4219], ["Si", 0.6667, 0.1667, 0.4219], ["Si", 0.8333, 0.5, 0.4219], ["Si", 0.0, 0.8333, 0.4219], ["Si", 0.0, 0.3333, 0.4219], ["C", 1.0, 0.5, 0.4086], ["C", 0.1667, 0.8333, 0.4086], ["C", 0.0, 0.0, 0.4086], ["C", 0.1667, 0.3333, 0.4086], ["C", 0.3333, 0.6667, 0.4086], ["C", 0.3333, 0.1667, 0.4086], ["C", 0.5, 0.5, 0.4086], ["C", 0.6667, 0.8333, 0.4086], ["C", 0.5, 1.0, 0.4086], ["C", 0.6667, 0.3333, 0.4086], ["C", 0.8333, 0.6667, 0.4086], ["C", 0.8333, 0.1667, 0.4086], ["Si", 1.0, 0.5, 0.3684], ["Si", 0.1667, 0.8333, 0.3684], ["Si", 0.0, 0.0, 0.3684], ["Si", 0.1667, 0.3333, 0.3684], ["Si", 0.3333, 0.6667, 0.3684], ["Si", 0.3333, 0.1667, 0.3684], ["Si", 0.5, 0.5, 0.3684], ["Si", 0.6667, 0.8333, 0.3684], ["Si", 0.5, 1.0, 0.3684], ["Si", 0.6667, 0.3333, 0.3684], ["Si", 0.8333, 0.6667, 0.3684], ["Si", 0.8333, 0.1667, 0.3684], ["C", 0.1667, 0.6667, 0.355], ["C", 0.3333, 0.0, 0.355], ["C", 0.1667, 0.1667, 0.355], ["C", 0.3333, 0.5, 0.355], ["C", 0.5, 0.8333, 0.355], ["C", 0.5, 0.3333, 0.355], ["C", 0.6667, 0.6667, 0.355], ["C", 0.8333, 0.0, 0.355], ["C", 0.6667, 0.1667, 0.355], ["C", 0.8333, 0.5, 0.355], ["C", 0.0, 0.8333, 0.355], ["C", 0.0, 0.3333, 0.355], ["H", 0.1667, 0.6667, 0.3322], ["H", 0.3333, 0.0, 0.3322], ["H", 0.1667, 0.1667, 0.3322], ["H", 0.3333, 0.5, 0.3322], ["H", 0.5, 0.8333, 0.3322], ["H", 0.5, 0.3333, 0.3322], ["H", 0.6667, 0.6667, 0.3322], ["H", 0.8333, 0.0, 0.3322], ["H", 0.6667, 0.1667, 0.3322], ["H", 0.8333, 0.5, 0.3322], ["H", 0.0, 0.8333, 0.3322], ["H", 0.0, 0.3333, 0.3322], ["Si", 0.9975, 0.5029, 0.9994], ["Si", 0.1648, 0.8315, 0.0008], ["Si", 0.0097, 0.0017, 0.9996], ["Si", 0.1646, 0.3322, 0.9991], ["Si", 0.3283, 0.6655, 0.0003], ["Si", 0.3323, 0.1687, 0.9983], ["Si", 0.4952, 0.4996, 0.0091], ["Si", 0.6559, 0.8294, 0.9993], ["Si", 0.4968, 0.0009, 0.9978], ["Si", 0.6675, 0.3416, 0.9982], ["Si", 0.8314, 0.6727, 0.9995], ["Si", 0.8354, 0.1695, 0.9969], ["C", 0.1641, 0.6658, 0.014], ["C", 0.3325, 0.0015, 0.0125], ["C", 0.1689, 0.1696, 0.0135], ["C", 0.3292, 0.4997, 0.0143], ["C", 0.4959, 0.835, 0.013], ["C", 0.4992, 0.3338, 0.0132], ["C", 0.6625, 0.6682, 0.014], ["C", 0.8323, 0.9975, 0.0108], ["C", 0.6659, 0.17, 0.0108], ["C", 0.8313, 0.5037, 0.0129], ["C", 0.0001, 0.8336, 0.0141], ["C", 0.9984, 0.3348, 0.0125], ["Si", 0.166, 0.6666, 0.0535], ["Si", 0.3329, 0.9999, 0.0528], ["Si", 0.1667, 0.1665, 0.0532], ["Si", 0.3317, 0.4997, 0.0546], ["Si", 0.4993, 0.8345, 0.0531], ["Si", 0.4998, 0.3323, 0.0542], ["Si", 0.6667, 0.6675, 0.0546], ["Si", 0.8331, 0.9999, 0.0522], ["Si", 0.6671, 0.1676, 0.0521], ["Si", 0.8335, 0.5004, 0.053], ["Si", 0.0004, 0.8332, 0.0535], ["Si", 0.999, 0.333, 0.0527], ["C", 0.1667, 0.5, 0.0668], ["C", 0.3333, 0.8333, 0.0668], ["C", 0.1667, 1.0, 0.0668], ["C", 0.3333, 0.3333, 0.0668], ["C", 0.5, 0.6667, 0.0668], ["C", 0.5, 0.1667, 0.0668], ["C", 0.6667, 0.5, 0.0668], ["C", 0.8333, 0.8333, 0.0668], ["C", 0.6667, 1.0, 0.0668], ["C", 0.8333, 0.3333, 0.0668], ["C", 0.0, 0.6667, 0.0668], ["C", 0.0, 0.1667, 0.0668], ["Si", 0.1667, 0.5, 0.107], ["Si", 0.3333, 0.8333, 0.107], ["Si", 0.1667, 1.0, 0.107], ["Si", 0.3333, 0.3333, 0.107], ["Si", 0.5, 0.6667, 0.107], ["Si", 0.5, 0.1667, 0.107], ["Si", 0.6667, 0.5, 0.107], ["Si", 0.8333, 0.8333, 0.107], ["Si", 0.6667, 1.0, 0.107], ["Si", 0.8333, 0.3333, 0.107], ["Si", 0.0, 0.6667, 0.107], ["Si", 0.0, 0.1667, 0.107], ["C", 0.1667, 0.6667, 0.1204], ["C", 0.3333, 0.0, 0.1204], ["C", 0.1667, 0.1667, 0.1204], ["C", 0.3333, 0.5, 0.1204], ["C", 0.5, 0.8333, 0.1204], ["C", 0.5, 0.3333, 0.1204], ["C", 0.6667, 0.6667, 0.1204], ["C", 0.8333, 0.0, 0.1204], ["C", 0.6667, 0.1667, 0.1204], ["C", 0.8333, 0.5, 0.1204], ["C", 0.0, 0.8333, 0.1204], ["C", 0.0, 0.3333, 0.1204], ["Si", 0.1667, 0.6667, 0.1606], ["Si", 0.3333, 0.0, 0.1606], ["Si", 0.1667, 0.1667, 0.1606], ["Si", 0.3333, 0.5, 0.1606], ["Si", 0.5, 0.8333, 0.1606], ["Si", 0.5, 0.3333, 0.1606], ["Si", 0.6667, 0.6667, 0.1606], ["Si", 0.8333, 0.0, 0.1606], ["Si", 0.6667, 0.1667, 0.1606], ["Si", 0.8333, 0.5, 0.1606], ["Si", 0.0, 0.8333, 0.1606], ["Si", 0.0, 0.3333, 0.1606], ["C", 1.0, 0.5, 0.1738], ["C", 0.1667, 0.8333, 0.1738], ["C", 0.0, 0.0, 0.1738], ["C", 0.1667, 0.3333, 0.1738], ["C", 0.3333, 0.6667, 0.1738], ["C", 0.3333, 0.1667, 0.1738], ["C", 0.5, 0.5, 0.1738], ["C", 0.6667, 0.8333, 0.1738], ["C", 0.5, 1.0, 0.1738], ["C", 0.6667, 0.3333, 0.1738], ["C", 0.8333, 0.6667, 0.1738], ["C", 0.8333, 0.1667, 0.1738], ["Si", 1.0, 0.5, 0.2141], ["Si", 0.1667, 0.8333, 0.2141], ["Si", 0.0, 0.0, 0.2141], ["Si", 0.1667, 0.3333, 0.2141], ["Si", 0.3333, 0.6667, 0.2141], ["Si", 0.3333, 0.1667, 0.2141], ["Si", 0.5, 0.5, 0.2141], ["Si", 0.6667, 0.8333, 0.2141], ["Si", 0.5, 1.0, 0.2141], ["Si", 0.6667, 0.3333, 0.2141], ["Si", 0.8333, 0.6667, 0.2141], ["Si", 0.8333, 0.1667, 0.2141], ["C", 0.1667, 0.6667, 0.2275], ["C", 0.3333, 0.0, 0.2275], ["C", 0.1667, 0.1667, 0.2275], ["C", 0.3333, 0.5, 0.2275], ["C", 0.5, 0.8333, 0.2275], ["C", 0.5, 0.3333, 0.2275], ["C", 0.6667, 0.6667, 0.2275], ["C", 0.8333, 0.0, 0.2275], ["C", 0.6667, 0.1667, 0.2275], ["C", 0.8333, 0.5, 0.2275], ["C", 0.0, 0.8333, 0.2275], ["C", 0.0, 0.3333, 0.2275], ["H", 0.1667, 0.6667, 0.2502], ["H", 0.3333, 0.0, 0.2502], ["H", 0.1667, 0.1667, 0.2502], ["H", 0.3333, 0.5, 0.2502], ["H", 0.5, 0.8333, 0.2502], ["H", 0.5, 0.3333, 0.2502], ["H", 0.6667, 0.6667, 0.2502], ["H", 0.8333, 0.0, 0.2502], ["H", 0.6667, 0.1667, 0.2502], ["H", 0.8333, 0.5, 0.2502], ["H", 0.0, 0.8333, 0.2502], ["H", 0.0, 0.3333, 0.2502], ["Lu", 0.7262, 0.324, 0.708], ["Lu", 0.2871, 0.4955, 0.8789], ["O", 0.6586, 0.3777, 0.8494], ["O", 0.6598, 0.3558, 0.9631], ["Lu", 0.2083, 0.7665, 0.8819], ["N", 0.9952, 0.8221, 0.6721], ["Lu", 0.6932, 0.2295, 0.8253], ["O", 0.8673, 0.5338, 0.7375], ["O", 0.6175, 0.8089, 0.6768], ["N", 0.1404, 0.8984, 0.7322], ["Hf", 0.3332, 0.4582, 0.7696], ["O", 0.0518, 0.6736, 0.7909], ["N", 0.4579, 0.4447, 0.6192], ["Lu", 0.5683, 0.5014, 0.8295], ["O", 0.8306, 0.7289, 0.7874], ["Lu", 0.4307, 0.7781, 0.9329], ["N", 0.501, 0.2152, 0.7285], ["O", 0.5199, 0.0351, 0.6148], ["O", 0.6235, 0.4252, 0.7902], ["Lu", 0.3576, 0.9986, 0.7078], ["Lu", 0.8788, 0.2752, 0.6446], ["O", 0.2956, 0.2706, 0.786], ["Lu", 0.1688, 0.2376, 0.8275], ["Lu", 0.5818, 0.9981, 0.7639], ["Lu", 0.0716, 0.0466, 0.703], ["N", 0.3241, 0.4865, 0.6749], ["O", 0.0315, 0.0045, 0.9653], ["Lu", 0.8439, 0.9727, 0.9468], ["O", 0.8149, 0.6823, 0.6185], ["O", 0.5287, 0.1094, 0.795], ["O", 0.3673, 0.3886, 0.8497], ["O", 0.9935, 0.5137, 0.9646], ["N", 0.7184, 0.3386, 0.62], ["Lu", 0.2711, 0.9932, 0.9369], ["N", 0.146, 0.4562, 0.7735], ["O", 0.0106, 0.6091, 0.859], ["O", 0.9283, 0.0905, 0.6734], ["O", 0.16, 0.823, 0.9659], ["Hf", 0.8398, 0.5486, 0.7793], ["O", 0.0872, 0.3625, 0.8456], ["O", 0.3928, 0.9325, 0.9083], ["N", 0.6682, 0.1349, 0.6716], ["O", 0.4923, 0.9966, 0.9624], ["Lu", 0.0617, 0.3946, 0.9357], ["Lu", 0.6187, 0.5634, 0.9416], ["O", 0.1312, 0.3139, 0.9014], ["Lu", 0.6843, 0.1999, 0.9385], ["O", 0.8642, 0.3947, 0.803], ["Lu", 0.435, 0.6879, 0.708], ["Lu", 0.986, 0.9057, 0.765], ["Lu", 0.0231, 0.6937, 0.7064], ["O", 0.8053, 0.9591, 0.9025], ["O", 0.001, 0.0812, 0.7918], ["Lu", 0.4977, 0.6194, 0.6436], ["Lu", 0.833, 0.9543, 0.824], ["O", 0.174, 0.3425, 0.9654], ["Lu", 0.5282, 0.9196, 0.6479], ["Hf", 0.6986, 0.7529, 0.8876], ["N", 0.9533, 0.4505, 0.6754], ["Lu", 0.8177, 0.5331, 0.648], ["N", 0.5109, 0.6532, 0.9075], ["Lu", 0.853, 0.8796, 0.6476], ["Lu", 0.2591, 0.2869, 0.6411], ["O", 0.3214, 0.8838, 0.665], ["Lu", 0.9702, 0.6748, 0.9389], ["Lu", 0.8175, 0.4756, 0.8807], ["O", 0.1096, 0.3165, 0.617], ["O", 0.3018, 0.6811, 0.8467], ["Lu", 0.4345, 0.3545, 0.7021], ["N", 0.2843, 0.1402, 0.6785], ["O", 0.164, 0.8097, 0.6167], ["O", 0.674, 0.9317, 0.7942], ["O", 0.3478, 0.1763, 0.9642], ["N", 0.3608, 0.6859, 0.6214], ["N", 0.8414, 0.169, 0.9603], ["Lu", 0.9822, 0.2158, 0.7589], ["O", 0.4576, 0.5772, 0.8006], ["O", 0.6616, 0.7358, 0.8446], ["Lu", 0.7428, 0.0209, 0.7026], ["O", 0.0153, 0.0668, 0.8515], ["O", 0.3921, 0.7963, 0.7777], ["N", 0.6312, 0.4182, 0.6772], ["O", 0.2119, 0.6145, 0.9096], ["Lu", 0.1811, 0.6526, 0.6456], ["Lu", 0.1261, 0.4265, 0.6996], ["N", 0.33, 0.1422, 0.6198], ["N", 0.2108, 0.6487, 0.7126], ["O", 0.5164, 0.9133, 0.7212], ["O", 0.0056, 0.5092, 0.6178], ["O", 0.4437, 0.5261, 0.7332], ["N", 0.8438, 0.3168, 0.9049], ["O", 0.6354, 0.8114, 0.9638], ["O", 0.1354, 0.2597, 0.7257], ["O", 0.8948, 0.9844, 0.7344], ["O", 0.3209, 0.6498, 0.9666], ["Hf", 0.1822, 0.9662, 0.6445], ["O", 0.6665, 0.8454, 0.6191], ["Lu", 0.0794, 0.5343, 0.8234], ["Lu", 0.192, 0.6778, 0.7593], ["Lu", 0.4635, 0.2333, 0.7724], ["N", 0.7623, 0.6173, 0.9059], ["N", 0.031, 0.0034, 0.6213], ["O", 0.1005, 0.8423, 0.9096], ["Lu", 0.4792, 0.7667, 0.8161], ["Lu", 0.5316, 0.2209, 0.646], ["Lu", 0.9304, 0.1846, 0.8785], ["N", 0.8148, 0.6876, 0.9643], ["O", 0.7858, 0.18, 0.7374], ["O", 0.7684, 0.0984, 0.8437]]}, "definitions": "The barrier for holes is the channel's valence edge less the insulator's, and that for electrons is the insulator's conduction edge less the channel's. By our own rule, the glass's valence edge passes over one filled level for every 20 anions, which in oxides usually puts it 0.2 to 0.7 eV under the highest, and with nitrogen can put it further. Its conduction edge passes over up to as many empty levels that are spread over fewer than ten atoms.", "run_times": ["r²SCAN and HSE06 on the channel's crystal (8 atoms): 8 s on 16 vCPUs (Intel Xeon).", "melt, quench and vibrations of the glass with PET-MAD, 6 runs (101 atoms): 1,568 to 1,692 s each on 4 vCPUs (AMD EPYC).", "r²SCAN relaxation of the glass in the DFT code, 6 runs (101 atoms): 495 to 1,159 s each on 16 vCPUs (AMD EPYC, Intel Xeon).", "levels of the glass in the DFT code, once with HSE06 and twice with dielectric-dependent PBE0, 6 runs (101 atoms): 667 to 1,086 s each on 16 vCPUs (AMD EPYC, Intel Xeon).", "melt and quench of the insulator on the channel with PET-MAD, 10 runs (277 atoms): 819 to 1,585 s each on 16 vCPUs (AMD EPYC, Intel Xeon).", "r²SCAN relaxation of the stack in the DFT code, 10 runs (373 atoms): 244 to 989 s each on 16 vCPUs (AMD EPYC, Intel Xeon)."]}